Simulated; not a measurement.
{"series": "Core levels after adsorption of SiH3 on the close-packed faces of bare metals", "what_changes": "the metal", "about": "These values are gathered from the members' own records, and the series may have further members that aren't given here. A pair of members is compared in the methods that have both. The methods disagree on it if two put it in opposite orders, each by more than any stated margin, and it's otherwise too close to tell if one is within that margin. Signs are counted likewise. A percentage is null where the mean size is within the margin. Agreement between methods doesn't show that they're right.", "quantities": [{"quantity": "Si 2p3/2 binding energy from the Fermi level, in eV", "methods_and_checks": ["Plane-wave PAW DFT in VASP 6.6.1, as the difference of total energies with and without a core hole, corrected on a surface for the hole's periodic images. Each functional takes the same structure, which r²SCAN+rVV10 in our DFT code relaxed, mostly from a learned potential's proposal. Each element's binding energies are tied to one measured line, so the functionals' agreement on their size shows little, and it's their changes between members that test them. The runs have a frozen core, and on our test molecules r²SCAN's 2p shifts of Al, Si, P and S were on average 6 to 7% larger than all-electron PySCF's, by up to 0.6 eV, and some metals' were off by as large a share or more. A small shift whose initial- and final-state parts nearly cancel can be off by a larger one. A member with unlike atoms of an element gives the sort that its note names. Unless the quantity names an element, that atom can be of another element from one member to the next, as the one that binds comes first. Outside metals each face has its own zero, its vacuum level, so a change of binding energy between faces includes that of their potentials, and spectra wouldn't show it as it stands. Members can differ in their site and coverage, and their own records have the known errors."], "members": [{"member": "bare Cu(111)", "note": "2p3/2 of Si in SiH3, bonded to 3 H, and to 3 Cu of the surface; its sort is unchecked against measurements", "r²SCAN": 99.58, "RPBE": 99.64, "PBEsol": 99.63}, {"member": "bare Mo(110)", "note": "2p3/2 of Si in SiH3, bonded to 3 H, and to 3 Mo of the surface; its sort is unchecked against measurements", "r²SCAN": 99.68, "RPBE": 99.73, "PBEsol": 99.78}, {"member": "bare Ru(0001)", "note": "2p3/2 of Si in SiH3, bonded to 3 H, and to 3 Ru of the surface; its sort is unchecked against measurements", "r²SCAN": 99.09, "RPBE": 99.17, "PBEsol": 99.27}], "agreement": {"margin": 0.1, "all methods": {"on_each_member's_sign": {"agree": 3, "disagree": 0}, "on_each_pair's_order": {"agree": 2, "disagree": 0, "too_close_to_tell": 1}}, "RPBE against r²SCAN": {"on_each_member's_sign": {"agree": 3, "disagree": 0}, "on_each_pair's_order": {"agree": 2, "disagree": 0, "too_close_to_tell": 1}, "mean_difference": 0.0633, "mean_absolute_difference_as_percent_of_the_mean_size": 0.1, "mean_absolute_difference_in_changes_between_members_as_percent_of_their_mean_size": 5.1}, "PBEsol against r²SCAN": {"on_each_member's_sign": {"agree": 3, "disagree": 0}, "on_each_pair's_order": {"agree": 2, "disagree": 0, "too_close_to_tell": 1}, "mean_difference": 0.11, "mean_absolute_difference_as_percent_of_the_mean_size": 0.1, "mean_absolute_difference_in_changes_between_members_as_percent_of_their_mean_size": 22.0}}}, {"quantity": "shift from the substrate's own line, of a surface atom that the species has changed, in eV", "methods_and_checks": ["Plane-wave PAW DFT in VASP 6.6.1, as the difference of total energies with and without a core hole, corrected on a surface for the hole's periodic images. Each functional takes the same structure, which r²SCAN+rVV10 in our DFT code relaxed, mostly from a learned potential's proposal. Each element's binding energies are tied to one measured line, so the functionals' agreement on their size shows little, and it's their changes between members that test them. The runs have a frozen core, and on our test molecules r²SCAN's 2p shifts of Al, Si, P and S were on average 6 to 7% larger than all-electron PySCF's, by up to 0.6 eV, and some metals' were off by as large a share or more. A small shift whose initial- and final-state parts nearly cancel can be off by a larger one. A member with unlike atoms of an element gives the sort that its note names. Unless the quantity names an element, that atom can be of another element from one member to the next, as the one that binds comes first. Outside metals each face has its own zero, its vacuum level, so a change of binding energy between faces includes that of their potentials, and spectra wouldn't show it as it stands. Members can differ in their site and coverage, and their own records have the known errors."], "members": [{"member": "bare Cu(111)", "note": "2p3/2 of surface Cu bonded to H and 9 Cu, and to Si of the species; its sort is unchecked against measurements", "r²SCAN": 0.18, "RPBE": 0.18, "PBEsol": 0.19}, {"member": "bare Mo(110)", "note": "3d5/2 of surface Mo bonded to H and 10 Mo, and to Si of the species; its sort is unchecked against measurements", "r²SCAN": -0.23, "RPBE": -0.24, "PBEsol": -0.25}, {"member": "bare Ru(0001)", "note": "3d5/2 of surface Ru bonded to H and 9 Ru, and to Si of the species; its sort is unchecked against measurements", "r²SCAN": -0.28, "RPBE": -0.27, "PBEsol": -0.28}], "agreement": {"margin": 0.1, "all methods": {"on_each_member's_sign": {"agree": 3, "disagree": 0}, "on_each_pair's_order": {"agree": 2, "disagree": 0, "too_close_to_tell": 1}}, "RPBE against r²SCAN": {"on_each_member's_sign": {"agree": 3, "disagree": 0}, "on_each_pair's_order": {"agree": 2, "disagree": 0, "too_close_to_tell": 1}, "mean_difference": 0.0, "mean_absolute_difference_as_percent_of_the_mean_size": 2.9, "mean_absolute_difference_in_changes_between_members_as_percent_of_their_mean_size": 4.3}, "PBEsol against r²SCAN": {"on_each_member's_sign": {"agree": 3, "disagree": 0}, "on_each_pair's_order": {"agree": 2, "disagree": 0, "too_close_to_tell": 1}, "mean_difference": -0.00333, "mean_absolute_difference_as_percent_of_the_mean_size": 4.3, "mean_absolute_difference_in_changes_between_members_as_percent_of_their_mean_size": 6.5}}}]}